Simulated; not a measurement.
{"material": "amorphous La₀.₉Si₀.₁O₁.₅₅ on 4H-SiC", "family": "amorphous insulators on GaN and silicon carbide", "design": {"channel": "4H-SiC", "host": "La", "guest": "Si", "share": 0.1, "nitrogen": 0}, "what": "band alignment of amorphous La₀.₉Si₀.₁O₁.₅₅ on 4H-SiC(0001)", "method": "The line-up is the mean of 10 stacks in r²SCAN, and the insulator's edges are the median of 6 vibrating cells in dielectric-dependent PBE0. All were quenched with the learned potential PET-MAD. The channel's edges are HSE06's, with spin–orbit coupling. The code is our DFT code, but for the channel's lattice and spin–orbit shift and the permittivity, which are VASP's. The interfaces are abrupt, with no interlayer. A stack has a gap if r²SCAN gives it over 0.3 eV at its one k-point. The others are averaged in, and the barriers are unsound if they are the majority. The optical permittivity is from r²SCAN in VASP.", "check_against_measurements": {"summary": "Barriers for holes were compared with 18 photoemission values from three groups, mostly of simple oxides on GaN. A change of insulator within one group's values was 0.63 eV off, against 1.03 eV for predicting no change, but among the metal oxides alone it was hardly better than predicting no change. Barriers for electrons failed the same check (1.6 eV off, no better than no change), and oxynitrides, the interface's own dipole and the other properties are unchecked.", "properties": {"barrier for holes": {"bar": "missed, with an error in a change of 0.63 eV, where 0.5 was allowed and predicting no change gives 1.03", "least_change_taken_as_resolved": "0.65 eV"}}, "failed": {"barrier for electrons": "an error in a change of 1.63 eV, against a bar of 0.50 and 1.60 for predicting no change"}}, "known_limit": "Against 12 measured cases on GaN and SiC, ten of this method's conduction edges were within about 0.8 eV, as often high as low. MgO's was about 3 eV too low, and that of an oxide of Al and Ti 1.5 eV too high. So a change in the barrier for electrons between insulators was no better than predicting none.", "caveats": ["By our own rule, a cell is partly crystallised if its cations' strongest Bragg peak is over half a perfect crystal's. Glassy ones have 0.15 to 0.4 of it, and some lie between.", "The hybrid's gaps of these glasses can miss those of real films by about 2 eV either way. Silica's is 9.9 eV against a measured 8.9 (Afanas'ev and Stesmans, 2000), and MgO's barriers on GaN are 2.3 eV for holes and 0.1 for electrons, against a measured 1.2 and 2.8 (Supardan and colleagues, 2019)."], "percent_of_stacks_with_a_gap": 100.0, "channel_gap_ev": 3.137, "values": {"electron_barrier_ev": 0.414, "hole_barrier_ev": 1.887, "insulator_gap_ev": 5.438, "density_g_cm3": 5.859, "optical_permittivity": 4.003}, "standard_errors_of_sampling": {"electron_barrier_ev": 0.222, "hole_barrier_ev": 0.217, "insulator_gap_ev": 0.071, "density_g_cm3": 0.034, "optical_permittivity": 0.032}, "partly_crystallised_but_counted_with_the_rest": {"stacks": "1 of 10", "cells_of_the_glass": "0 of 6"}, "definitions": "The barrier for holes is the channel's valence edge less the insulator's, and that for electrons is the insulator's conduction edge less the channel's. By our own rule, the glass's valence edge passes over one filled level for every 20 anions, which in oxides usually puts it 0.2 to 0.7 eV under the highest, and with nitrogen can put it further. Its conduction edge passes over up to as many empty levels that are spread over fewer than ten atoms.", "run_times": ["r²SCAN and HSE06 on the channel's crystal in our DFT code (8 atoms): 8 s on 16 vCPUs (Intel Xeon).", "melt, quench and vibrations of the glass with PET-MAD, 6 runs (97 atoms): 786 to 857 s each on 4 vCPUs (Intel Xeon).", "r²SCAN relaxation of the glass in our DFT code, 6 runs (97 atoms): 129 to 767 s each on 16 vCPUs (AMD EPYC, Intel Xeon).", "levels of the glass in our DFT code, once with HSE06 and twice with dielectric-dependent PBE0, 6 runs (97 atoms): 252 to 488 s each on 16 vCPUs (AMD EPYC, Intel Xeon).", "melt and quench of the insulator on the channel with PET-MAD, 10 runs (264 atoms): 688 to 2,814 s each on 16 vCPUs (AMD EPYC, Intel Xeon).", "r²SCAN relaxation of the stack in our DFT code, 10 runs (360 atoms): 209 to 677 s each on 16 vCPUs (Intel Xeon)."]}